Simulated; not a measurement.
{"formula": "C16H17BrO4", "space_group": "P2_1", "property": "orbital make-up of the electronic states", "method": {"name": "r²SCAN+rVV10, with Löwdin's projections of the states", "program": "our DFT code", "known_error": "In our tests on 61 crystals, our DFT code and VASP agreed within 0.05 eV on a centre and 1 point on a share nine times in ten, but another choice of orbitals often changes a share by 10 to 60% of itself, and typically moves a centre by 0.1 eV, or by 0.3 for an early metal's d and 0.7 for a metal's p."}, "notes": ["Our DFT code projects the states on free atoms' orbitals, made orthogonal by Löwdin's method, and our own script averages over energy, so counts and shares are approximate.", "A shell's centre is the mean energy of the middle 80% of its filled states, over all its element's atoms, and its marks are the means around their 10% and 90% points. Its count includes its share of the bonds, so a formally empty shell has one too.", "What a shell has below the lowest energy that is counted, as in the 2s bands of N, O and F, is left out, so its count can be short.", "Energies are from the valence-band top, and states are counted down to −12 eV. A shell may have gaps between its marks, so its centre is a mean and needn't be a level. Weight in a distant band can pull a mark far out, and the centre too.", "The shares of the highest filled and the lowest empty state are means over any states that are degenerate with them. Those within 0.3 eV can differ, since a flatter band nearby can outweigh that state.", "The rest of the states lies in shells that aren't named, such as most elements' outer s, or in no orbital, as between the atoms.", "These states are calculated without spin–orbit coupling, which would split Br 4p.", "The remaining notes are on the crystal's structure and ground state.", "In a crystal of molecules, the gap in r²SCAN+rVV10 was typically 35 to 45% narrower than by G₀W₀ in our tests."], "structure": {"cell": {"a": 11.144, "b": 6.892, "c": 11.193, "beta": 117.78}, "sites": [["C", "2a", 0.0316, 0, 0.4236], ["C", "2a", 0.03, 0.6981, 0.9375], ["C", "2a", 0.0312, 0.6767, 0.0614], ["C", "2a", 0.0994, 0.4889, 0.7075], ["C", "2a", 0.1408, 0.6832, 0.787], ["C", "2a", 0.1501, 0.6183, 0.1722], ["C", "2a", 0.1463, 0.6633, 0.9241], ["C", "2a", 0.2668, 0.052, 0.5078], ["C", "2a", 0.264, 0.6036, 0.0367], ["C", "2a", 0.2669, 0.5802, 0.1614], ["C", "2a", 0.2746, 0.7228, 0.7879], ["C", "2a", 0.2929, 0.0536, 0.8903], ["C", "2a", 0.306, 0.571, 0.7302], ["C", "2a", 0.3627, 0.0828, 0.4493], ["C", "2a", 0.35, 0.9029, 0.8331], ["C", "2a", 0.4266, 0.528, 0.7127], ["H", "2a", 0.0602, 0.2028, 0.9299], ["H", "2a", 0.0629, 0.2407, 0.1501], ["H", "2a", 0.0664, 0.7946, 0.73], ["H", "2a", 0.086, 0.3741, 0.7676], ["H", "2a", 0.1896, 0.0886, 0.8137], ["H", "2a", 0.2861, 0.9975, 0.9782], ["H", "2a", 0.2733, 0.1657, 0.5783], ["H", "2a", 0.2828, 0.9124, 0.5587], ["H", "2a", 0.3433, 0.2212, 0.396], ["H", "2a", 0.3562, 0.5745, 0.03], ["H", "2a", 0.3593, 0.5316, 0.2471], ["H", "2a", 0.3557, 0.1836, 0.9177], ["H", "2a", 0.3525, 0.9664, 0.379], ["H", "2a", 0.3978, 0.5173, 0.6051], ["H", "2a", 0.467, 0.0835, 0.5306], ["H", "2a", 0.5023, 0.641, 0.7588], ["H", "2a", 0.4678, 0.3866, 0.758], ["O", "2a", 0.0451, 0.9605, 0.5342], ["O", "2a", 0.1303, 0.054, 0.3956], ["O", "2a", 0.2096, 0.4319, 0.6822], ["O", "2a", 0.4529, 0.9376, 0.822], ["Br", "2a", 0.1481, 0.5752, 0.3395]], "relaxed_in": "r²SCAN+rVV10", "starting_structure": "a measured one from the Crystallography Open Database"}, "values": {"filled_shells": {"C 2p": {"electrons_per_atom": 2.7, "centre_eV": -4.93, "lower_mark_eV": -9.1, "upper_mark_eV": -1.4}, "H 1s": {"electrons_per_atom": 0.7, "centre_eV": -5.22, "lower_mark_eV": -9.6, "upper_mark_eV": -2.8}, "O 2p": {"electrons_per_atom": 4.5, "centre_eV": -4.0, "lower_mark_eV": -8.2, "upper_mark_eV": -0.5}, "Br 4p": {"electrons_per_atom": 5.0, "centre_eV": -2.37, "lower_mark_eV": -5.5, "upper_mark_eV": -0.8}}, "shares_within_0.3_eV_of_the_valence_band_top_percent": {"O 2p": 51, "C 2p": 40, "H 1s": 4, "Br 4p": 2, "the rest": 3}, "shares_within_0.3_eV_of_the_conduction_band_bottom_percent": {"C 2p": 64, "O 2p": 24, "H 1s": 8, "the rest": 4}, "shares_of_the_highest_filled_state_percent": {"C 2p": 55, "O 2p": 34, "H 1s": 6, "Br 4p": 2, "the rest": 2}, "shares_of_the_lowest_empty_state_percent": {"C 2p": 64, "O 2p": 23, "H 1s": 8, "the rest": 5}}, "ground_state": {"method": "r²SCAN+rVV10", "program": "our DFT code", "energy_above_hull_meV_per_atom": 208, "magnetic_order": "none"}, "notes_on_the_results": {"notes": ["The remaining notes are on the crystal's structure and ground state.", "Its volume ends 9% smaller and its cell's b ends 6% shorter than in the measured structure from which it began. The calculation leaves out thermal and zero-point expansion."]}, "run_times": {"this_property": ["Our DFT code, r²SCAN+rVV10 single point with density of states (76 atoms, 36 k-points, 288-point k-mesh for the density of states): 12 min on 16 vCPUs (Intel Xeon)."]}}